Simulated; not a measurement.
{"formula": "SrCaCuO3", "space_group": "C2/m", "property": "a calculation that gave no result", "of": {"calculation": "magnetocrystalline anisotropy", "settings": {"functional": "r2SCAN", "self-consistent": false}}, "method": {"name": "magnetocrystalline anisotropy, for the crystal as relaxed in r²SCAN+U (U = 3 eV on Cu)", "program": "dft"}, "notes": ["The remaining notes are on the crystal's structure and ground state.", "In our tests on ten oxides and oxychlorides of divalent Cu, the gap in r²SCAN with a U missed measured ones by 0.4 eV on average, and was from 1.0 too narrow to 0.4 too wide.", "r²SCAN+U can choose the wrong magnetic order, or give one to a crystal that really has none."], "structure": {"cell": {"a": 12.873, "b": 3.841, "c": 6.761, "beta": 105.16}, "sites": [["Sr", "4i", 0.1474, 0, 0.0755], ["Ca", "4i", 0.1495, 0, 0.5722], ["Cu", "4i", 0.4987, 0, 0.7315], ["O", "4i", 0.0008, 0, 0.2675], ["O", "4i", 0.3399, 0, 0.6591], ["O", "4i", 0.344, 0, 0.1837]], "relaxed_in": "r²SCAN+U (U = 3 eV on Cu)", "starting_structure": "a calculated one from the Alexandria database"}, "ground_state": {"method": "r²SCAN+U", "program": "dft", "energy_above_hull_meV_per_atom": 9, "magnetic_order": "antiferromagnetic"}, "notes_on_the_results": {"notes": ["The anisotropy is not settled, since second variation couldn't be solved, and self-consistent runs alone aren't made for an order of so low a symmetry. The finest k-mesh has 36 points, with a smearing of 0.05 eV."]}, "run_times": {"this_calculation": ["r²SCAN single point with force-theorem magnetic anisotropy, stopped by an error (24 atoms, 36 k-points, spin-polarised): 57 s on 16 vCPUs (AMD EPYC).", "r²SCAN single point (24 atoms, 36 k-points, spin-polarised): 28 s on 16 vCPUs (AMD EPYC).", "pymatgen, Ewald sums of magnetic dipoles: 2 s on 4 vCPUs (AMD EPYC).", "Together these used 23 vCPU-minutes."]}}